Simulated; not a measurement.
{"formula": "RbTi2Cl7", "space_group": "P2_1/m", "property": "band gap", "method": {"name": "HSE06, without phonons or spin–orbit coupling", "program": "dft", "known_error": "In our tests on 44 magnetic insulators of 3d metals, HSE06 missed the measured gap, mostly an edge of absorption, by 0.7 eV on average, and was usually too wide."}, "notes": ["Excitations within a partly filled d shell can absorb light far below this gap.", "Coordinates of k are in the reciprocal axes of the conventional cell.", "The remaining notes are on the crystal's structure and ground state.", "r²SCAN+U+rVV10 can choose the wrong magnetic order, or give one to a crystal that really has none.", "A U can give moments to a compound with one d electron that really has none, as it does the metal SrVO₃, and VO₂, whose ions really pair."], "structure": {"cell": {"a": 6.205, "b": 11.609, "c": 7.067, "beta": 90.71}, "sites": [["Rb", "2e", 0.0594, 0.25, 0.3655], ["Ti", "4f", 0.4032, 0.1094, 0.8525], ["Cl", "2e", 0.1005, 0.25, 0.8661], ["Cl", "2e", 0.5569, 0.25, 0.6259], ["Cl", "2e", 0.5566, 0.25, 0.0897], ["Cl", "4f", 0.2428, 0.4991, 0.6242], ["Cl", "4f", 0.2632, 0.4992, 0.1197]], "relaxed_in": "r²SCAN+U+rVV10 (U = 1.4 eV on Ti)", "starting_structure": "a guess, made by putting other elements into another crystal's structure, and relaxing or resizing it with learned potentials"}, "values": {"band_gap_eV": 2.77, "gap_type": "direct", "valence_top_at": "Γ", "conduction_bottom_at": "Γ", "least_direct_gap_eV": 2.77, "sizes_of_the_largest_moments_within_atomic_spheres_μB": {"Ti": 0.78}}, "ground_state": {"method": "r²SCAN+U+rVV10", "program": "dft", "energy_above_hull_meV_per_atom": 0, "band_gap_eV": 1.88, "magnetic_order": "antiferromagnetic"}, "notes_on_the_results": {"notes": ["The valence bands are as high at the zone-boundary point k = (0, 0, 0.5), to within 0.01 eV."]}, "run_times": {"this_property": ["HSE06 single point with band energies (20 atoms, 18 k-points, bands at 8 k-points, spin-polarised): 73 s on 32 vCPUs (Intel Xeon)."]}}